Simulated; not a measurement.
{"formula": "LiCeP4O12", "space_group": "C2/c", "property": "refractive index and optical absorption", "method": {"name": "r²SCAN+U by independent particles, moved to HSE06's gap, without excitons, local fields, phonons or spin–orbit coupling", "program": "dft", "known_error": "We have no test on magnets, and in our tests on 54 other crystals with direct gaps over 1.2 eV, it missed the refractive index measured below the gap by 3% on average."}, "notes": ["Spin–orbit coupling, which is left out, splits a partly filled f shell, and may change the gap and this spectrum markedly.", "The onsets share the error of HSE06's gap. We have no test on such magnets, and in our tests on 44 magnetic insulators of 3d metals HSE06 missed the measured gap by 0.7 eV on average.", "Coordinates of k are in the reciprocal axes of the conventional cell.", "The remaining notes are on the crystal's structure and ground state.", "In our tests on UO₂, CeO₂ and CeF₃, the gap in r²SCAN+U was about 1 to 3 eV too narrow (against the measured gaps in Chen and Kaltsoyannis, J. Phys. Chem. C 126, 11426, 2022; Lukens et al., Chemical Science, 2023; and Itoh et al., Journal of Luminescence, 2009).", "r²SCAN+U can choose the wrong magnetic order, or give one to a crystal that really has none."], "caution": "Some of these results are doubtful; see the notes after them.", "values": {"refractive_index_at_long_wavelengths": 1.56, "electronic_permittivity": 2.43, "refractive_index_at_589_nm": 1.57, "refractive_index_at_589_nm_by_polarisation": {"along b": 1.56, "nearly perpendicular to the bc plane": 1.56, "at 6° from c": 1.59}, "birefringence_at_long_wavelengths": 0.027, "birefringence_at_589_nm": 0.027, "abbe_number": 97, "onset_of_direct_absorption_at_1_per_μm_eV": 7.04, "onset_above_band_gap_eV": 2.2, "onset_of_direct_absorption_at_10_per_μm_eV": 8.91, "direct_absorption_at_589_nm_per_μm": 0, "efficiency_of_an_ideal_solar_cell_0.5_μm_thick_by_direct_absorption_percent": 0.0}, "structure": {"cell": {"a": 16.536, "b": 7.1, "c": 9.868, "beta": 126.42}, "sites": [["Li", "4e", 0, 0.1999, 0.25], ["Ce", "4e", 0, 0.6977, 0.25], ["P", "8f", 0.1386, 0.0614, 0.1647], ["P", "8f", 0.1495, 0.3363, 0.5965], ["O", "8f", 0.0653, 0.009, 0.201], ["O", "8f", 0.0752, 0.3953, 0.4175], ["O", "8f", 0.1148, 0.2237, 0.0514], ["O", "8f", 0.1307, 0.3821, 0.7227], ["O", "8f", 0.1615, 0.1129, 0.5906], ["O", "8f", 0.2433, 0.092, 0.3453]], "relaxed_in": "r²SCAN+U (U = 1 eV on Ce)", "starting_structure": "a measured one from the Crystallography Open Database"}, "ground_state": {"method": "r²SCAN+U", "program": "dft", "energy_above_hull_meV_per_atom": 0, "magnetic_order": "ferromagnetic", "kind_of_order_is_decided_in_this_method": false}, "notes_on_the_results": {"notes": ["Every transition is moved up by 2.78 eV, which makes the least direct gap 4.85 eV, as in HSE06. That is also its band gap, to within 0.02 eV.", "The transition across r²SCAN+U's least direct gap, at the zone-boundary point k = (1, 0, 0), is forbidden or nearly so: its Kane energy 2|p|²/m is under 0.01 eV. No transition at that point up to 3.0 eV higher has a mean Kane energy of 1 eV.", "Direct absorption that is under 1 per μm, but can still matter in a thick piece, begins at the least direct gap of 4.85 eV.", "Some polarisation reaches 1 per μm at 7.00 eV, and each has done so by 7.79 eV. But they don't all reach it at once until 8.00 eV.", "Up to 12 eV, the mean ε₂, smoothed, has peaks of 0.13 at 7.2 eV and 0.39 at 9.0 eV.", "The shift exceeds the gap that it corrects, so the strength of the absorption near the edge is uncertain. Where that absorption is strong, the index is uncertain too, even at long wavelengths. In a magnet one shift for all transitions is crude, and those within an ion's own shell, which colour many such crystals, are missing. r²SCAN+U misplaces the f levels of Ce, so the transitions from or to them are unreliable.", "The remaining notes are on the crystal's structure and ground state.", "The magnetic order is undecided, since the lowest states are too close to rank with confidence."]}, "run_times": {"this_property": ["HSE06 single point with band energies (36 atoms, 3×3×3 k-mesh, bands at 5 k-points, spin-polarised): 13 min on 16 vCPUs (AMD EPYC).", "r²SCAN+U single point with independent-particle optics, 2 runs (36 atoms, 96 k-points, spin-polarised): 2.1 min (1 k-point for the optics, 74 empty bands) and 33 min (127 empty bands) on 16 vCPUs (AMD EPYC).", "Together these used 13 vCPU-hours."]}}